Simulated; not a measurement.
{"material": "Li on AlN(10-10)", "family": "contacts to nitride semiconductors", "design": {"semiconductor": "AlN", "face": "(10-10)", "contact": "Li"}, "name": "Li on AlN(10-10)", "semiconductor": "AlN", "semiconductor_face": "(10-10)", "contact": "Li", "contact_structure": "bcc", "contact_space_group": "Im-3m", "spin": "none, so any magnetic order is left out", "terminating_element": null, "segregated_element": null, "method": "Periodic cells of alternating semiconductor and contact, each with two interfaces and its own orientation of the contact, which takes the strain. The learned potential PET-MAD chose each cell's endings and arrangement. Our DFT code then relaxed all but the semiconductor's middle in r²SCAN (PAW, 480 eV). A barrier joins r²SCAN's Fermi level to the bulk's HSE06 band edges through the electrostatic potential in that middle, with spin–orbit coupling in the valence edge. It and the interface energy are means of the cell's two interfaces. The interface energy is against the bulk semiconductor and the strained contact, whose strain energy is the learned potential's, at the chemical potentials given, which are in the middle of any range that is left free, and against the pure element for any added atoms. That with no reservoir has each cell at the potentials that favour it least, of those that the two crystals allow. A relaxation has settled once its forces are under 0.12 eV/Å and the next step promises under 0.03 eV, or once they are under 0.35 eV/Å and two steps have gained under 0.03 eV.", "check_against_measurements": {"summary": "This method failed its comparison with measurements on such contacts. Against published electron barriers of 13 contacts on GaN and AlN, it was 1.16 eV off (root mean square), though studies of n-type and p-type layers differ by more than that among themselves. Within one study, the difference between two contacts was 1.00 eV off, which is worse than the 0.42 eV of predicting none. AlGaN₂, BN, most compounds and interface energies are unchecked. That comparison came before the search was made to favour stoichiometric faces, and a rerun of most of its cases was still worse than predicting none. The calculated gaps of GaN and AlN are 3.15 and 5.61 eV, against a measured 3.43 (Liu et al., MRS Proceedings) and 6.02 (Physical Review B 82, 075208, 2010). So these values are this method's, and aren't known to be a real contact's.", "properties": {}}, "notes": ["every interface is clean and at 0 K; the search lets the outer 3 to 4 Å of each crystal mix, which for a reactive metal can take up most or all of the contact, as that may be only 11 Å thick", "the search is short and can miss the lowest arrangement, and the barriers have no image lowering or band bending", "the k-mesh is shifted to leave out the zone's centre, so states at a band's very edge aren't sampled; a negative barrier means that the Fermi level lies in the band, and its size is rough", "VASP supplied the band edges' small steps from the k-mesh to the true extrema, and the spin–orbit shift", "in choosing the cells, any more or less N than a stoichiometric face has was priced at whichever end of the semiconductor's range of chemical potentials favours it least"], "electron_barrier_eV": 2.58, "hole_barrier_eV": 3.03, "hse06_band_gap_eV": 5.61, "interface_energy_J_per_m2": 1.44, "interface_energy_with_no_reservoir_J_per_m2": 1.44, "values_are": "means over the cells", "cells_without_a_result": 0, "barrier_standard_error_eV": 0.16, "barrier_standard_error_is": "from the 0.27 eV by which such a contact's cells usually scatter", "chemical_potentials_against_the_elements_eV": {"Al": -1.63, "N": -1.63, "Li": 0.0}, "cells": [{"contact_face": "(211)", "contact_strains_percent": [3.2, 1.2], "area_angstrom2": 30.9, "formula": "Al36Li18N36", "electron_barrier_eV": 2.46, "hole_barrier_eV": 3.15, "interface_energy_J_per_m2": 1.42, "k_mesh": [6, 6, 1], "largest_force_eV_per_angstrom": 0.031, "relaxation_settled": true, "thickest_mixed_layer_angstrom": 0.0, "contact_atoms": 18, "contact_atoms_over_3.6_angstrom_from_the_semiconductors": 10, "structure_from_the_learned_potential": {"lattice_angstrom": [[3.106, 4.974, 0.0], [-3.106, 4.974, 0.0], [-0.375, 2.462, 37.363]], "species": ["Li", "Li", "Li", "Li", "Li", "Li", "N", "N", "Al", "Al", "N", "N", "Al", "Al", "N", "N", "Al", "Al", "N", "N", "Al", "Al", "Al", "N", "Al", "N", "Al", "N", "Al", "N", "Al", "N", "Al", "N", "Al", "N", "Al", "N", "Al", "N", "Al", "N", "Al", "N", "Al", "N", "Al", "N", "Al", "N", "Al", "N", "Al", "N", "Al", "N", "Al", "N", "Al", "N", "Al", "N", "Al", "Al", "N", "N", "Al", "Al", "N", "N", "Al", "Al", "N", "N", "Al", "Al", "N", "N", "Li", "Li", "Li", "Li", "Li", "Li", "Li", "Li", "Li", "Li", "Li", "Li"], "cartesian_positions_angstrom": [[0.485, 2.922, -15.866], [0.485, 7.894, -15.866], [-0.548, 5.394, -14.442], [2.56, 5.396, -14.442], [-1.625, 2.94, -12.774], [1.482, 2.939, -12.774], [-0.004, 3.074, -11.26], [-0.004, 8.048, -11.26], [-0.0, 9.898, -11.15], [-0.0, 4.924, -11.149], [1.551, 5.574, -10.341], [-1.555, 5.573, -10.341], [-1.554, 7.474, -10.314], [1.552, 7.474, -10.314], [1.552, 3.08, -8.528], [-1.554, 3.08, -8.528], [1.552, 4.974, -8.492], [-1.553, 4.974, -8.492], [-0.001, 5.572, -7.63], [-0.001, 0.598, -7.63], [-0.001, 2.496, -7.616], [-0.001, 7.469, -7.616], [0.0, 4.986, -5.814], [-0.0, 3.088, -5.838], [0.0, 0.012, -5.814], [-0.0, 8.061, -5.838], [-1.553, 2.501, -4.931], [1.553, 5.576, -4.931], [1.553, 2.501, -4.931], [-1.553, 5.576, -4.931], [1.553, 4.988, -3.138], [1.553, 3.089, -3.138], [-1.553, 4.988, -3.138], [-1.553, 3.089, -3.138], [0.0, 2.501, -2.242], [0.0, 0.602, -2.242], [0.0, 7.475, -2.242], [0.0, 5.576, -2.242], [0.0, 0.014, -0.448], [0.0, 8.062, -0.448], [0.0, 4.988, -0.448], [0.0, 3.089, -0.448], [1.553, 2.501, 0.448], [-1.553, 5.576, 0.448], [-1.553, 2.501, 0.448], [1.553, 5.576, 0.448], [-1.553, 4.988, 2.242], [-1.553, 3.089, 2.242], [1.553, 4.988, 2.242], [1.553, 3.089, 2.242], [0.0, 7.475, 3.138], [0.0, 5.576, 3.138], [0.0, 2.501, 3.138], [0.0, 0.602, 3.138], [0.0, 4.988, 4.931], [0.0, 3.089, 4.931], [0.0, 0.014, 4.931], [0.0, 8.062, 4.931], [-1.553, 2.5, 5.814], [1.553, 5.576, 5.838], [1.553, 2.5, 5.814], [-1.553, 5.576, 5.838], [1.554, 4.984, 7.616], [-1.552, 4.984, 7.616], [-1.552, 3.086, 7.629], [1.554, 3.086, 7.629], [0.001, 2.489, 8.493], [0.001, 7.463, 8.493], [0.001, 0.595, 8.527], [0.001, 5.569, 8.527], [0.003, 4.988, 10.312], [0.003, 9.962, 10.312], [0.001, 8.062, 10.341], [0.001, 3.088, 10.341], [1.552, 7.414, 11.154], [-1.554, 7.414, 11.154], [-1.549, 5.562, 11.262], [1.557, 5.562, 11.262], [0.06, 0.45, 12.769], [0.059, 5.423, 12.77], [-1.044, 7.868, 14.427], [-1.044, 2.893, 14.427], [-2.126, 5.393, 15.871], [0.979, 5.392, 15.872], [0.002, 2.906, 17.282], [0.002, 7.88, 17.282], [2.093, 5.392, 18.685], [-1.013, 5.392, 18.685], [1.072, 2.902, 20.076], [1.073, 7.876, 20.077]]}, "structure_relaxed_in_r2scan": {"lattice_angstrom": [[3.106, 4.974, 0.0], [-3.106, 4.974, 0.0], [-0.382, 2.446, 37.267]], "species": ["Li", "Li", "Li", "Li", "Li", "Li", "N", "N", "Al", "Al", "N", "N", "Al", "Al", "N", "N", "Al", "Al", "N", "N", "Al", "Al", "Al", "N", "Al", "N", "Al", "N", "Al", "N", "Al", "N", "Al", "N", "Al", "N", "Al", "N", "Al", "N", "Al", "N", "Al", "N", "Al", "N", "Al", "N", "Al", "N", "Al", "N", "Al", "N", "Al", "N", "Al", "N", "Al", "N", "Al", "N", "Al", "Al", "N", "N", "Al", "Al", "N", "N", "Al", "Al", "N", "N", "Al", "Al", "N", "N", "Li", "Li", "Li", "Li", "Li", "Li", "Li", "Li", "Li", "Li", "Li", "Li"], "cartesian_positions_angstrom": [[0.507, 2.946, -15.836], [0.507, 7.919, -15.835], [-0.539, 5.416, -14.373], [2.567, 5.416, -14.373], [-1.647, 2.961, -12.783], [1.459, 2.96, -12.783], [-0.005, 3.096, -11.228], [-0.005, 8.069, -11.228], [0.001, 9.926, -11.195], [0.001, 4.953, -11.195], [1.554, 5.587, -10.328], [-1.552, 5.587, -10.328], [-1.554, 7.486, -10.32], [1.552, 7.486, -10.32], [1.552, 3.086, -8.512], [-1.554, 3.086, -8.512], [1.553, 4.98, -8.519], [-1.553, 4.98, -8.519], [-0.0, 5.573, -7.628], [-0.0, 0.599, -7.628], [-0.001, 2.499, -7.624], [-0.001, 7.473, -7.624], [-0.0, 4.986, -5.829], [-0.0, 3.088, -5.827], [-0.0, 0.013, -5.829], [-0.0, 8.062, -5.827], [-1.553, 2.501, -4.931], [1.553, 5.576, -4.931], [1.553, 2.501, -4.931], [-1.553, 5.576, -4.931], [1.553, 4.988, -3.138], [1.553, 3.089, -3.138], [-1.553, 4.988, -3.138], [-1.553, 3.089, -3.138], [0.0, 2.501, -2.242], [0.0, 0.602, -2.242], [0.0, 7.475, -2.242], [0.0, 5.576, -2.242], [0.0, 0.014, -0.448], [0.0, 8.062, -0.448], [0.0, 4.988, -0.448], [0.0, 3.089, -0.448], [1.553, 2.501, 0.448], [-1.553, 5.576, 0.448], [-1.553, 2.501, 0.448], [1.553, 5.576, 0.448], [-1.553, 4.988, 2.242], [-1.553, 3.089, 2.242], [1.553, 4.988, 2.242], [1.553, 3.089, 2.242], [0.0, 7.475, 3.138], [0.0, 5.576, 3.138], [0.0, 2.501, 3.138], [0.0, 0.602, 3.138], [0.0, 4.988, 4.931], [0.0, 3.089, 4.931], [0.0, 0.014, 4.931], [0.0, 8.062, 4.931], [-1.553, 2.5, 5.829], [1.553, 5.575, 5.828], [1.553, 2.5, 5.829], [-1.553, 5.575, 5.828], [1.554, 4.986, 7.624], [-1.552, 4.986, 7.624], [-1.553, 3.086, 7.628], [1.553, 3.086, 7.628], [-0.0, 2.493, 8.519], [-0.0, 7.467, 8.519], [0.001, 0.599, 8.513], [0.001, 5.572, 8.513], [0.001, 4.999, 10.32], [0.001, 9.973, 10.32], [-0.001, 8.073, 10.328], [-0.001, 3.1, 10.328], [1.551, 7.439, 11.197], [-1.554, 7.439, 11.197], [-1.549, 5.582, 11.23], [1.557, 5.582, 11.23], [0.08, 0.468, 12.783], [0.08, 5.441, 12.783], [-1.06, 7.887, 14.381], [-1.06, 2.913, 14.381], [-2.134, 5.409, 15.859], [0.971, 5.409, 15.859], [-0.011, 2.922, 17.253], [-0.011, 7.896, 17.253], [2.093, 5.407, 18.653], [-1.013, 5.407, 18.653], [1.091, 2.914, 20.045], [1.091, 7.887, 20.046]]}}, {"contact_face": "(100)", "contact_strains_percent": [1.2, -5.2], "area_angstrom2": 46.3, "formula": "Al54Li28N54", "electron_barrier_eV": 2.58, "hole_barrier_eV": 3.03, "interface_energy_J_per_m2": 1.41, "k_mesh": [6, 4, 1], "largest_force_eV_per_angstrom": 0.028, "relaxation_settled": true, "thickest_mixed_layer_angstrom": 0.0, "contact_atoms": 28, "contact_atoms_over_3.6_angstrom_from_the_semiconductors": 13, "structure_from_the_learned_potential": {"lattice_angstrom": [[0.0, 4.974, 0.0], [-9.318, 0.0, 0.0], [-4.667, -2.483, 35.418]], "species": ["Li", "Li", "Li", "Li", "Li", "Li", "Li", "Li", "N", "N", "N", "Al", "Al", "Al", "N", "N", "Al", "Al", "N", "Al", "Al", "N", "Al", "N", "N", "Al", "N", "N", "N", "Al", "Al", "Al", "Al", "N", "Al", "N", "Al", "N", "Al", "N", "Al", "N", "Al", "N", "Al", "N", "Al", "N", "Al", "N", "Al", "N", "Al", "N", "Al", "N", "Al", "N", "Al", "N", "Al", "N", "Al", "N", "Al", "N", "Al", "N", "Al", "N", "Al", "N", "Al", "N", "Al", "N", "Al", "N", "Al", "N", "Al", "N", "Al", "N", "Al", "N", "Al", "N", "Al", "N", "Al", "N", "Al", "Al", "Al", "N", "N", "N", "Al", "N", "N", "Al", "N", "Al", "Al", "N", "Al", "Al", "N", "N", "Al", "Al", "Al", "N", "N", "N", "Li", "Li", "Li", "Li", "Li", "Li", "Li", "Li", "Li", "Li", "Li", "Li", "Li", "Li", "Li", "Li", "Li", "Li", "Li", "Li"], "cartesian_positions_angstrom": [[-3.108, 0.912, -14.544], [-5.457, 4.427, -14.322], [-0.753, 4.421, -14.344], [-7.765, 0.951, -14.303], [-3.105, 3.147, -13.106], [-5.49, 2.072, -12.806], [-0.724, 2.071, -12.81], [-7.767, 3.297, -12.699], [-6.243, 3.051, -11.25], [-9.288, 3.051, -11.252], [-3.107, 3.113, -11.204], [-3.108, 4.966, -11.178], [-6.228, 4.906, -11.158], [-9.304, 4.904, -11.148], [-4.674, 0.617, -10.362], [-1.542, 0.618, -10.362], [-4.659, 2.527, -10.324], [-1.554, 2.526, -10.325], [-7.766, 0.567, -10.293], [-7.765, 2.456, -10.29], [-4.663, 4.982, -8.504], [-4.665, 3.088, -8.531], [-1.552, 4.982, -8.503], [-1.548, 3.088, -8.532], [-7.765, 3.066, -8.514], [-7.765, 4.958, -8.474], [-3.107, 0.604, -7.641], [-6.209, 0.596, -7.624], [-0.004, 0.596, -7.624], [-3.107, 2.504, -7.625], [-0.004, 2.493, -7.612], [-6.209, 2.493, -7.611], [-6.21, 0.01, -5.813], [-6.212, 3.087, -5.832], [-3.106, 0.014, -5.821], [-3.106, 3.088, -5.841], [-0.002, 0.011, -5.813], [-0.0, 3.087, -5.833], [-7.765, 2.501, -4.931], [-7.765, 0.602, -4.931], [-4.659, 2.501, -4.931], [-4.659, 0.602, -4.931], [-1.553, 2.501, -4.931], [-1.553, 0.602, -4.931], [-4.659, 0.014, -3.138], [-4.659, 3.089, -3.138], [-1.553, 0.014, -3.138], [-1.553, 3.089, -3.138], [-7.765, 0.014, -3.138], [-7.765, 3.089, -3.138], [-6.212, 2.501, -2.242], [-6.212, 0.602, -2.242], [-3.106, 2.501, -2.242], [-3.106, 0.602, -2.242], [0.0, 2.501, -2.242], [0.0, 0.602, -2.242], [-3.106, 0.014, -0.448], [-3.106, 3.089, -0.448], [0.0, 0.014, -0.448], [0.0, 3.089, -0.448], [-6.212, 0.014, -0.448], [-6.212, 3.089, -0.448], [-4.659, 2.501, 0.448], [-4.659, 0.602, 0.448], [-1.553, 2.501, 0.448], [-1.553, 0.602, 0.448], [-7.765, 2.501, 0.448], [-7.765, 0.602, 0.448], [-1.553, 0.014, 2.242], [-1.553, 3.089, 2.242], [-7.765, 0.014, 2.242], [-7.765, 3.089, 2.242], [-4.659, 0.014, 2.242], [-4.659, 3.089, 2.242], [-3.106, 2.501, 3.138], [-3.106, 0.602, 3.138], [0.0, 2.501, 3.138], [0.0, 0.602, 3.138], [-6.212, 2.501, 3.138], [-6.212, 0.602, 3.138], [0.0, 0.014, 4.931], [0.0, 3.089, 4.931], [-6.212, 0.014, 4.931], [-6.212, 3.089, 4.931], [-3.106, 0.014, 4.931], [-3.106, 3.089, 4.931], [-1.551, 2.498, 5.814], [-1.553, 0.602, 5.832], [-7.765, 2.502, 5.821], [-7.765, 0.602, 5.841], [-4.66, 2.498, 5.814], [-4.66, 0.602, 5.832], [-4.661, 4.981, 7.61], [-1.548, 4.981, 7.611], [-7.764, 4.992, 7.624], [-1.548, 3.084, 7.624], [-4.661, 3.084, 7.624], [-7.764, 3.092, 7.641], [-3.104, 2.473, 8.475], [-3.105, 0.581, 8.512], [-6.206, 0.603, 8.53], [-6.208, 2.498, 8.503], [-0.004, 0.603, 8.532], [-0.001, 2.497, 8.504], [-3.104, 4.943, 10.288], [-3.104, 3.055, 10.295], [-6.21, 5.015, 10.322], [-9.315, 5.014, 10.325], [-6.198, 3.106, 10.361], [-0.011, 3.106, 10.362], [-4.644, 2.42, 11.153], [-1.566, 2.42, 11.157], [-7.764, 2.482, 11.178], [-7.763, 0.628, 11.206], [-4.627, 0.566, 11.248], [-1.583, 0.565, 11.251], [-3.111, 0.81, 12.689], [-5.387, 4.575, 12.804], [-0.84, 4.573, 12.813], [-7.773, 0.662, 13.109], [-3.113, 3.455, 14.296], [-0.802, 1.959, 14.33], [-5.42, 1.957, 14.333], [-7.769, 3.411, 14.553], [-7.774, 1.06, 16.076], [-5.406, 4.313, 16.003], [-3.11, 1.122, 16.01], [-0.818, 4.311, 16.004], [-0.782, 1.789, 17.709], [-7.771, 3.617, 17.707], [-5.442, 1.787, 17.702], [-3.112, 3.641, 17.706], [-3.111, 1.114, 19.398], [-0.815, 4.304, 19.415], [-7.773, 1.058, 19.337], [-5.411, 4.302, 19.41]]}, "structure_relaxed_in_r2scan": {"lattice_angstrom": [[0.0, 4.974, 0.0], [-9.318, 0.0, 0.0], [-4.666, -2.506, 35.657]], "species": ["Li", "Li", "Li", "Li", "Li", "Li", "Li", "Li", "N", "N", "N", "Al", "Al", "Al", "N", "N", "Al", "Al", "N", "Al", "Al", "N", "Al", "N", "N", "Al", "N", "N", "N", "Al", "Al", "Al", "Al", "N", "Al", "N", "Al", "N", "Al", "N", "Al", "N", "Al", "N", "Al", "N", "Al", "N", "Al", "N", "Al", "N", "Al", "N", "Al", "N", "Al", "N", "Al", "N", "Al", "N", "Al", "N", "Al", "N", "Al", "N", "Al", "N", "Al", "N", "Al", "N", "Al", "N", "Al", "N", "Al", "N", "Al", "N", "Al", "N", "Al", "N", "Al", "N", "Al", "N", "Al", "N", "Al", "Al", "Al", "N", "N", "N", "Al", "N", "N", "Al", "N", "Al", "Al", "N", "Al", "Al", "N", "N", "Al", "Al", "Al", "N", "N", "N", "Li", "Li", "Li", "Li", "Li", "Li", "Li", "Li", "Li", "Li", "Li", "Li", "Li", "Li", "Li", "Li", "Li", "Li", "Li", "Li"], "cartesian_positions_angstrom": [[-3.106, 0.906, -14.468], [-5.468, 4.472, -14.296], [-0.743, 4.472, -14.296], [-7.764, 0.986, -14.276], [-3.106, 3.191, -13.074], [-5.514, 2.086, -12.806], [-0.699, 2.085, -12.805], [-7.765, 3.349, -12.691], [-6.24, 3.068, -11.236], [-9.29, 3.068, -11.236], [-3.106, 3.129, -11.181], [-3.106, 4.994, -11.211], [-6.217, 4.93, -11.19], [-9.312, 4.93, -11.19], [-4.669, 0.629, -10.335], [-1.543, 0.629, -10.336], [-4.659, 2.539, -10.329], [-1.553, 2.539, -10.329], [-7.765, 0.577, -10.296], [-7.765, 2.467, -10.304], [-4.66, 4.993, -8.523], [-4.666, 3.098, -8.518], [-1.551, 4.993, -8.523], [-1.546, 3.097, -8.518], [-7.765, 3.075, -8.508], [-7.765, 4.969, -8.502], [-3.106, 0.61, -7.633], [-6.21, 0.6, -7.621], [-0.002, 0.6, -7.621], [-3.106, 2.511, -7.632], [-0.001, 2.499, -7.619], [-6.211, 2.499, -7.619], [-6.211, 0.013, -5.826], [-6.212, 3.089, -5.825], [-3.106, 0.017, -5.833], [-3.106, 3.091, -5.832], [-0.001, 0.013, -5.826], [-0.0, 3.089, -5.825], [-7.765, 2.501, -4.931], [-7.765, 0.602, -4.931], [-4.659, 2.501, -4.931], [-4.659, 0.602, -4.931], [-1.553, 2.501, -4.931], [-1.553, 0.602, -4.931], [-4.659, 0.014, -3.138], [-4.659, 3.089, -3.138], [-1.553, 0.014, -3.138], [-1.553, 3.089, -3.138], [-7.765, 0.014, -3.138], [-7.765, 3.089, -3.138], [-6.212, 2.501, -2.242], [-6.212, 0.602, -2.242], [-3.106, 2.501, -2.242], [-3.106, 0.602, -2.242], [0.0, 2.501, -2.242], [0.0, 0.602, -2.242], [-3.106, 0.014, -0.448], [-3.106, 3.089, -0.448], [0.0, 0.014, -0.448], [0.0, 3.089, -0.448], [-6.212, 0.014, -0.448], [-6.212, 3.089, -0.448], [-4.659, 2.501, 0.448], [-4.659, 0.602, 0.448], [-1.553, 2.501, 0.448], [-1.553, 0.602, 0.448], [-7.765, 2.501, 0.448], [-7.765, 0.602, 0.448], [-1.553, 0.014, 2.242], [-1.553, 3.089, 2.242], [-7.765, 0.014, 2.242], [-7.765, 3.089, 2.242], [-4.659, 0.014, 2.242], [-4.659, 3.089, 2.242], [-3.106, 2.501, 3.138], [-3.106, 0.602, 3.138], [0.0, 2.501, 3.138], [0.0, 0.602, 3.138], [-6.212, 2.501, 3.138], [-6.212, 0.602, 3.138], [0.0, 0.014, 4.931], [0.0, 3.089, 4.931], [-6.212, 0.014, 4.931], [-6.212, 3.089, 4.931], [-3.106, 0.014, 4.931], [-3.106, 3.089, 4.931], [-1.552, 2.499, 5.826], [-1.553, 0.602, 5.825], [-7.765, 2.503, 5.832], [-7.765, 0.603, 5.832], [-4.66, 2.499, 5.826], [-4.659, 0.602, 5.825], [-4.66, 4.985, 7.619], [-1.552, 4.985, 7.619], [-7.765, 4.997, 7.632], [-1.551, 3.086, 7.621], [-4.661, 3.086, 7.621], [-7.765, 3.096, 7.633], [-3.106, 2.482, 8.501], [-3.106, 0.588, 8.508], [-6.204, 0.61, 8.517], [-6.21, 2.505, 8.523], [-0.007, 0.61, 8.518], [-0.001, 2.505, 8.523], [-3.106, 4.953, 10.303], [-3.106, 3.063, 10.295], [-6.212, 5.024, 10.327], [-9.318, 5.024, 10.328], [-6.202, 3.114, 10.335], [-0.01, 3.114, 10.335], [-4.653, 2.443, 11.19], [-1.559, 2.443, 11.19], [-7.765, 2.505, 11.214], [-7.764, 0.64, 11.179], [-4.631, 0.581, 11.235], [-1.581, 0.58, 11.236], [-3.11, 0.858, 12.686], [-5.363, 4.57, 12.798], [-0.861, 4.569, 12.802], [-7.771, 0.692, 13.067], [-3.112, 3.464, 14.247], [-0.813, 1.984, 14.266], [-5.411, 1.984, 14.264], [-7.771, 3.378, 14.445], [-7.772, 1.09, 16.084], [-5.416, 4.316, 15.999], [-3.112, 1.155, 16.008], [-0.808, 4.316, 16.0], [-0.79, 1.798, 17.795], [-7.771, 3.643, 17.797], [-5.434, 1.797, 17.794], [-3.113, 3.68, 17.793], [-3.112, 1.155, 19.584], [-0.807, 4.302, 19.604], [-7.771, 1.092, 19.52], [-5.418, 4.302, 19.604]]}}, {"contact_face": "(110)", "contact_strains_percent": [3.3, -0.0], "area_angstrom2": 61.8, "formula": "Al72Li44N72", "electron_barrier_eV": 2.69, "hole_barrier_eV": 2.91, "interface_energy_J_per_m2": 1.47, "rough_electron_barriers_at_the_semiconductors_upper_and_lower_faces_from_the_field_in_its_middle_eV": [2.57, 2.82], "k_mesh": [4, 4, 1], "largest_force_eV_per_angstrom": 0.056, "relaxation_settled": true, "thickest_mixed_layer_angstrom": 0.0, "contact_atoms": 44, "contact_atoms_over_3.6_angstrom_from_the_semiconductors": 28, "structure_from_the_learned_potential": {"lattice_angstrom": [[3.106, 4.974, 0.0], [-9.318, 4.974, 0.0], [0.289, -2.86, 39.222]], "species": ["Li", "Li", "Li", "Li", "Li", "Li", "Li", "Li", "Li", "Li", "Li", "Li", "Li", "Li", "Li", "Li", "N", "N", "N", "N", "Al", "Al", "Al", "Al", "Al", "N", "N", "Al", "Al", "N", "N", "Al", "N", "Al", "Al", "N", "N", "Al", "Al", "N", "N", "N", "N", "N", "Al", "Al", "Al", "Al", "Al", "N", "Al", "N", "Al", "N", "Al", "N", "Al", "N", "Al", "N", "Al", "N", "Al", "N", "Al", "N", "Al", "N", "Al", "N", "Al", "N", "Al", "N", "Al", "N", "Al", "N", "Al", "N", "Al", "N", "Al", "N", "Al", "N", "Al", "N", "Al", "N", "Al", "N", "Al", "N", "Al", "N", "Al", "N", "Al", "N", "Al", "N", "Al", "N", "Al", "N", "Al", "N", "Al", "N", "Al", "N", "Al", "N", "Al", "N", "Al", "N", "Al", "N", "Al", "N", "Al", "N", "Al", "N", "Al", "N", "Al", "Al", "Al", "Al", "N", "N", "N", "N", "Al", "Al", "N", "N", "Al", "N", "Al", "N", "Al", "Al", "N", "Al", "N", "N", "Al", "N", "Al", "Al", "Al", "N", "N", "Al", "N", "N", "Li", "Li", "Li", "Li", "Li", "Li", "Li", "Li", "Li", "Li", "Li", "Li", "Li", "Li", "Li", "Li", "Li", "Li", "Li", "Li", "Li", "Li", "Li", "Li", "Li", "Li", "Li", "Li"], "cartesian_positions_angstrom": [[-6.875, 4.864, -16.647], [0.272, 5.406, -16.394], [-4.357, 6.758, -16.54], [-2.372, 3.729, -16.083], [0.067, 2.105, -16.05], [-6.602, 8.283, -16.033], [-4.977, 2.698, -15.828], [-4.621, 5.232, -14.295], [1.696, 5.313, -14.088], [-1.477, 5.472, -14.019], [-7.722, 5.182, -14.146], [0.266, 2.854, -13.119], [-6.409, 7.629, -13.071], [-3.832, 7.649, -12.972], [-2.273, 2.841, -12.935], [-4.629, 3.079, -12.595], [-0.032, 3.092, -11.234], [-6.192, 8.057, -11.219], [-3.06, 8.063, -11.222], [-3.147, 3.088, -11.212], [-6.197, 4.951, -11.149], [-3.109, 4.956, -11.164], [-6.211, 9.899, -11.168], [-0.018, 4.93, -11.141], [-7.771, 7.482, -10.364], [-7.766, 5.579, -10.352], [1.547, 5.576, -10.35], [-1.568, 2.505, -10.33], [-4.644, 7.491, -10.325], [-4.652, 5.592, -10.316], [-1.56, 5.575, -10.307], [-1.552, 7.464, -10.25], [1.549, 3.078, -8.549], [-7.764, 4.984, -8.504], [1.552, 4.971, -8.505], [-1.562, 3.074, -8.528], [-4.65, 8.064, -8.528], [-4.658, 4.987, -8.484], [-1.557, 4.963, -8.48], [-4.658, 3.092, -8.49], [-0.003, 0.597, -7.636], [0.001, 5.567, -7.628], [-6.216, 5.58, -7.629], [-3.105, 5.577, -7.618], [-6.214, 7.479, -7.631], [0.0, 2.495, -7.629], [-3.11, 7.475, -7.604], [-3.103, 2.492, -7.605], [-3.106, 4.984, -5.812], [-3.104, 3.087, -5.828], [0.001, 4.981, -5.816], [0.0, 3.083, -5.841], [-6.213, 4.99, -5.818], [-3.107, 8.066, -5.826], [0.0, 0.012, -5.821], [-6.213, 8.061, -5.841], [-4.659, 2.501, -4.931], [-1.553, 5.576, -4.931], [-1.553, 2.501, -4.931], [1.553, 5.576, -4.931], [-4.659, 7.475, -4.931], [-4.659, 5.576, -4.931], [1.553, 2.501, -4.931], [-7.765, 5.576, -4.931], [-1.553, 4.988, -3.138], [-1.553, 3.089, -3.138], [1.553, 4.988, -3.138], [1.553, 3.089, -3.138], [-4.659, 4.988, -3.138], [-4.659, 3.089, -3.138], [-7.765, 4.988, -3.138], [-4.659, 8.062, -3.138], [-3.106, 2.501, -2.242], [0.0, 5.576, -2.242], [0.0, 2.501, -2.242], [0.0, 0.602, -2.242], [-3.106, 7.475, -2.242], [-3.106, 5.576, -2.242], [-6.212, 7.475, -2.242], [-6.212, 5.576, -2.242], [0.0, 4.988, -0.448], [0.0, 3.089, -0.448], [0.0, 0.014, -0.448], [-6.212, 8.062, -0.448], [-3.106, 4.988, -0.448], [-3.106, 3.089, -0.448], [-6.212, 4.988, -0.448], [-3.106, 8.062, -0.448], [-1.553, 2.501, 0.448], [1.553, 5.576, 0.448], [1.553, 2.501, 0.448], [-7.765, 5.576, 0.448], [-4.659, 2.501, 0.448], [-1.553, 5.576, 0.448], [-4.659, 7.475, 0.448], [-4.659, 5.576, 0.448], [1.553, 4.988, 2.242], [1.553, 3.089, 2.242], [-7.765, 4.988, 2.242], [-4.659, 8.062, 2.242], [-1.553, 4.988, 2.242], [-1.553, 3.089, 2.242], [-4.659, 4.988, 2.242], [-4.659, 3.089, 2.242], [0.0, 2.501, 3.138], [0.0, 0.602, 3.138], [-6.212, 7.475, 3.138], [-6.212, 5.576, 3.138], [-3.106, 2.501, 3.138], [0.0, 5.576, 3.138], [-3.106, 7.475, 3.138], [-3.106, 5.576, 3.138], [0.0, 0.014, 4.931], [-6.212, 8.062, 4.931], [-6.212, 4.988, 4.931], [-3.106, 8.062, 4.931], [0.0, 4.988, 4.931], [0.0, 3.089, 4.931], [-3.106, 4.988, 4.931], [-3.106, 3.089, 4.931], [1.552, 2.504, 5.819], [-7.766, 5.579, 5.833], [-4.659, 7.475, 5.814], [-4.659, 5.578, 5.828], [-1.553, 2.498, 5.819], [1.552, 5.574, 5.842], [-4.657, 2.496, 5.813], [-1.552, 5.572, 5.837], [-4.657, 4.982, 7.602], [-7.764, 4.992, 7.612], [-1.55, 4.978, 7.618], [1.552, 4.991, 7.63], [-4.655, 8.067, 7.626], [-4.653, 3.085, 7.622], [1.552, 3.092, 7.635], [-1.555, 3.081, 7.635], [-3.098, 7.457, 8.475], [-6.208, 7.476, 8.489], [-6.206, 5.583, 8.508], [-3.109, 5.564, 8.513], [-3.107, 2.476, 8.5], [0.008, 0.601, 8.535], [-0.001, 2.496, 8.506], [-0.008, 5.559, 8.545], [-6.192, 4.991, 10.281], [-3.117, 4.968, 10.292], [-3.087, 8.073, 10.302], [-9.312, 5.017, 10.335], [-6.206, 8.084, 10.348], [-3.116, 3.076, 10.338], [-0.008, 4.997, 10.358], [-0.001, 3.09, 10.352], [-4.636, 7.442, 11.113], [-1.564, 7.409, 11.156], [-7.761, 7.419, 11.145], [1.557, 5.573, 11.22], [-4.657, 5.593, 11.214], [-1.557, 2.449, 11.197], [-7.714, 5.568, 11.245], [-1.607, 5.559, 11.249], [-5.994, 5.555, 12.739], [-3.369, 5.597, 12.728], [-8.395, 4.819, 12.913], [-1.07, 4.938, 13.008], [1.509, 5.39, 13.125], [-3.182, 2.853, 13.969], [0.298, 2.631, 14.114], [-3.176, 7.964, 14.469], [-6.085, 7.611, 15.007], [-4.342, 4.998, 15.738], [-1.357, 5.925, 15.77], [1.368, 4.856, 15.944], [-1.534, 2.937, 16.127], [-7.985, 5.383, 15.839], [-6.135, 5.703, 18.071], [0.821, 2.609, 17.986], [-1.296, 4.822, 18.409], [-3.528, 7.315, 17.576], [-5.874, 8.898, 18.202], [-1.736, 1.251, 18.534], [-3.897, 3.165, 18.021], [-6.006, 7.261, 20.808], [1.1, 4.273, 20.57], [-1.068, 6.538, 20.83], [-6.372, 3.786, 20.324], [-8.643, 5.78, 20.496], [-1.652, 3.1, 20.85], [-3.77, 5.362, 20.052]]}, "structure_relaxed_in_r2scan": {"lattice_angstrom": [[3.106, 4.974, 0.0], [-9.318, 4.974, 0.0], [0.336, -2.836, 39.143]], "species": ["Li", "Li", "Li", "Li", "Li", "Li", "Li", "Li", "Li", "Li", "Li", "Li", "Li", "Li", "Li", "Li", "N", "N", "N", "N", "Al", "Al", "Al", "Al", "Al", "N", "N", "Al", "Al", "N", "N", "Al", "N", "Al", "Al", "N", "N", "Al", "Al", "N", "N", "N", "N", "N", "Al", "Al", "Al", "Al", "Al", "N", "Al", "N", "Al", "N", "Al", "N", "Al", "N", "Al", "N", "Al", "N", "Al", "N", "Al", "N", "Al", "N", "Al", "N", "Al", "N", "Al", "N", "Al", "N", "Al", "N", "Al", "N", "Al", "N", "Al", "N", "Al", "N", "Al", "N", "Al", "N", "Al", "N", "Al", "N", "Al", "N", "Al", "N", "Al", "N", "Al", "N", "Al", "N", "Al", "N", "Al", "N", "Al", "N", "Al", "N", "Al", "N", "Al", "N", "Al", "N", "Al", "N", "Al", "N", "Al", "N", "Al", "N", "Al", "N", "Al", "Al", "Al", "Al", "N", "N", "N", "N", "Al", "Al", "N", "N", "Al", "N", "Al", "N", "Al", "Al", "N", "Al", "N", "N", "Al", "N", "Al", "Al", "Al", "N", "N", "Al", "N", "N", "Li", "Li", "Li", "Li", "Li", "Li", "Li", "Li", "Li", "Li", "Li", "Li", "Li", "Li", "Li", "Li", "Li", "Li", "Li", "Li", "Li", "Li", "Li", "Li", "Li", "Li", "Li", "Li"], "cartesian_positions_angstrom": [[-6.9, 4.842, -16.592], [0.262, 5.423, -16.336], [-4.353, 6.738, -16.572], [-2.38, 3.748, -16.086], [0.034, 2.083, -16.021], [-6.62, 8.264, -15.981], [-4.978, 2.705, -15.774], [-4.651, 5.262, -14.262], [1.677, 5.302, -14.019], [-1.515, 5.465, -13.972], [-7.752, 5.219, -14.054], [0.249, 2.843, -13.064], [-6.407, 7.616, -13.015], [-3.813, 7.636, -12.957], [-2.316, 2.804, -12.936], [-4.634, 3.119, -12.593], [-0.026, 3.109, -11.182], [-6.193, 8.079, -11.177], [-3.062, 8.077, -11.194], [-3.144, 3.104, -11.184], [-6.193, 4.974, -11.203], [-3.104, 4.971, -11.186], [-6.21, 9.926, -11.215], [-0.009, 4.951, -11.183], [-7.767, 7.493, -10.356], [-7.76, 5.589, -10.35], [1.55, 5.592, -10.342], [-1.567, 2.518, -10.327], [-4.643, 7.505, -10.326], [-4.648, 5.603, -10.314], [-1.554, 5.586, -10.308], [-1.552, 7.475, -10.255], [1.551, 3.085, -8.526], [-7.761, 4.989, -8.533], [1.553, 4.978, -8.532], [-1.56, 3.081, -8.508], [-4.649, 8.069, -8.511], [-4.656, 4.992, -8.512], [-1.554, 4.97, -8.508], [-4.657, 3.096, -8.478], [0.001, 0.598, -7.637], [0.002, 5.569, -7.628], [-6.212, 5.58, -7.63], [-3.103, 5.578, -7.62], [-6.212, 7.481, -7.634], [0.002, 2.498, -7.632], [-3.11, 7.478, -7.61], [-3.102, 2.495, -7.61], [-3.106, 4.987, -5.825], [-3.105, 3.089, -5.82], [0.002, 4.984, -5.829], [0.0, 3.086, -5.83], [-6.213, 4.992, -5.831], [-3.107, 8.066, -5.819], [0.0, 0.014, -5.835], [-6.212, 8.063, -5.83], [-4.659, 2.501, -4.931], [-1.553, 5.576, -4.931], [-1.553, 2.501, -4.931], [1.553, 5.576, -4.931], [-4.659, 7.475, -4.931], [-4.659, 5.576, -4.931], [1.553, 2.501, -4.931], [-7.765, 5.576, -4.931], [-1.553, 4.988, -3.138], [-1.553, 3.089, -3.138], [1.553, 4.988, -3.138], [1.553, 3.089, -3.138], [-4.659, 4.988, -3.138], [-4.659, 3.089, -3.138], [-7.765, 4.988, -3.138], [-4.659, 8.062, -3.138], [-3.106, 2.501, -2.242], [0.0, 5.576, -2.242], [0.0, 2.501, -2.242], [0.0, 0.602, -2.242], [-3.106, 7.475, -2.242], [-3.106, 5.576, -2.242], [-6.212, 7.475, -2.242], [-6.212, 5.576, -2.242], [0.0, 4.988, -0.448], [0.0, 3.089, -0.448], [0.0, 0.014, -0.448], [-6.212, 8.062, -0.448], [-3.106, 4.988, -0.448], [-3.106, 3.089, -0.448], [-6.212, 4.988, -0.448], [-3.106, 8.062, -0.448], [-1.553, 2.501, 0.448], [1.553, 5.576, 0.448], [1.553, 2.501, 0.448], [-7.765, 5.576, 0.448], [-4.659, 2.501, 0.448], [-1.553, 5.576, 0.448], [-4.659, 7.475, 0.448], [-4.659, 5.576, 0.448], [1.553, 4.988, 2.242], [1.553, 3.089, 2.242], [-7.765, 4.988, 2.242], [-4.659, 8.062, 2.242], [-1.553, 4.988, 2.242], [-1.553, 3.089, 2.242], [-4.659, 4.988, 2.242], [-4.659, 3.089, 2.242], [0.0, 2.501, 3.138], [0.0, 0.602, 3.138], [-6.212, 7.475, 3.138], [-6.212, 5.576, 3.138], [-3.106, 2.501, 3.138], [0.0, 5.576, 3.138], [-3.106, 7.475, 3.138], [-3.106, 5.576, 3.138], [0.0, 0.014, 4.931], [-6.212, 8.062, 4.931], [-6.212, 4.988, 4.931], [-3.106, 8.062, 4.931], [0.0, 4.988, 4.931], [0.0, 3.089, 4.931], [-3.106, 4.988, 4.931], [-3.106, 3.089, 4.931], [1.552, 2.503, 5.83], [-7.765, 5.577, 5.826], [-4.659, 7.475, 5.825], [-4.659, 5.577, 5.822], [-1.553, 2.499, 5.832], [1.552, 5.574, 5.834], [-4.657, 2.496, 5.825], [-1.552, 5.572, 5.829], [-4.659, 4.983, 7.61], [-7.766, 4.992, 7.62], [-1.552, 4.978, 7.625], [1.551, 4.992, 7.636], [-4.656, 8.064, 7.625], [-4.656, 3.082, 7.622], [1.55, 3.091, 7.632], [-1.557, 3.079, 7.637], [-3.101, 7.46, 8.502], [-6.212, 7.477, 8.511], [-6.208, 5.582, 8.497], [-3.111, 5.566, 8.501], [-3.111, 2.48, 8.527], [0.007, 0.605, 8.518], [-0.001, 2.499, 8.531], [-0.009, 5.563, 8.528], [-6.196, 5.0, 10.29], [-3.123, 4.977, 10.299], [-3.089, 8.081, 10.299], [-9.315, 5.024, 10.336], [-6.209, 8.091, 10.324], [-3.124, 3.082, 10.338], [-0.01, 5.001, 10.357], [0.001, 3.094, 10.348], [-4.643, 7.462, 11.14], [-1.57, 7.42, 11.206], [-7.754, 7.44, 11.192], [1.553, 5.586, 11.18], [-4.662, 5.611, 11.186], [-1.559, 2.461, 11.226], [-7.721, 5.581, 11.214], [-1.605, 5.566, 11.211], [-5.98, 5.59, 12.745], [-3.406, 5.615, 12.742], [-8.367, 4.813, 12.9], [-1.078, 4.932, 12.982], [1.523, 5.398, 13.089], [-3.191, 2.86, 13.928], [0.294, 2.638, 14.11], [-3.167, 7.985, 14.404], [-6.086, 7.624, 14.94], [-4.374, 4.984, 15.75], [-1.366, 5.968, 15.763], [1.37, 4.876, 15.934], [-1.568, 2.969, 16.104], [-7.959, 5.37, 15.829], [-6.134, 5.743, 18.066], [0.828, 2.62, 17.934], [-1.293, 4.82, 18.392], [-3.535, 7.367, 17.516], [-5.865, 8.902, 18.191], [-1.726, 1.276, 18.508], [-3.915, 3.149, 18.077], [-5.996, 7.265, 20.782], [1.098, 4.261, 20.506], [-1.048, 6.516, 20.801], [-6.345, 3.808, 20.301], [-8.651, 5.807, 20.464], [-1.649, 3.116, 20.831], [-3.738, 5.433, 19.988]]}}], "run_times": ["structure search with the learned potential PET-MAD, 3 runs (90 to 188 atoms): 400 to 662 s each on 16 vCPUs (AMD EPYC, Intel Xeon).", "r²SCAN relaxation in our DFT code, 3 runs (90 to 188 atoms): 107 to 141 s each on 16 vCPUs (AMD EPYC).", "r²SCAN single point in our DFT code (90 atoms): 160 s on 16 vCPUs (Intel Xeon).", "r²SCAN single point in our DFT code, 2 runs (136 to 188 atoms): 89 to 117 s each on 16 vCPUs (AMD EPYC, Intel Xeon)."]}